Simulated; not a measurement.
{"material": "amorphous SiO₂/largely crystalline HfO₂ with an oxide layer of 75% Zr and 25% Gd", "family": "dipole layers between amorphous silica and largely crystalline hafnia", "design": {"dopant": "Gd", "codopant": "Zr", "share": 75}, "added_cations_1e14_per_cm2": {"Gd": 1.81, "Zr": 5.44}, "method": "Learned potentials made this structure. NEP89 quenched the two films, and PET-MAD relaxed them, and then, with every mass set to 25 u, melted the middle of the stack at 5000 K, held it at 3200 K for 4.5 ps, cooled it to 1400 K in 9 ps and then to 100 K, and relaxed it. r²SCAN in VASP at 420 eV (PAW, Γ point, dipole correction) then relaxed it for up to 12 steps, towards 0.12 eV/Å. Atoms tagged 0 stayed where the potentials put them, and those tagged 2 moved as one body. A threshold shift is the vacuum step of a blank, which is the same stack with a layer of HfO₂, less this stack's. The learned potential is poor for open 4f shells, so it melted Y in place of Gd, and only the DFT relaxation tells the two apart. There Gd is trivalent, with its 4f electrons held in the core, so their levels are left out of the gap. Our DFT code has no PAW file of Eu, Gd or Yb with 4f in the core, so VASP calculated these cells. The undoped ones are our DFT code's.", "check_against_measurements": "This method missed its check: for six elements, differences between mean shifts were 0.32 V off, where 0.25 was allowed and predicting no change gives 0.44. That supports a large change's direction, and not its size. The other quantities are unchecked. Measured with Gd alone, in other stacks: about −0.35 V from a cap of unknown dose, though +0.11 V without the gate's silicon overlayer (Caraveo-Frescas et al., Applied Physics Letters, 2012). No measured shift was compared for Zr.", "limits": "There is no silicon channel, gate metal or fixed charge, and the layer was put at the interface by hand. The potentials have no explicit long-range electrostatics. PET-MAD's energies favour large dipoles more than r²SCAN's do, so it probably exaggerates differences between layers. The slab's free faces can set its gap. The melt's height is fixed by an assumed volume for each oxide, which the added thickness mostly repeats.", "note": "This is one small glass. Its step scatters from glass to glass by 0.6 to 1.2 V, depending on the layer, so only the mean of many is a prediction. A state's shares are of its weight inside VASP's PAW spheres, and another division would give other shares.", "zero_of_the_shifts": "The blank only adds HfO₂ to HfO₂, which should shift nothing, yet its vacuum step lies 0.26 ± 0.05 V from that of the stack with no layer, for an unknown cause. So the zero of these shifts is unsure by about that much, and those from the blank were mostly more negative than the measured ones. This layer's mean shift is negative from the blank and positive from the stack with no layer, so the calculation doesn't show which way it moves a threshold.", "threshold_shift_of_all_cells_V": {"mean": -0.094, "standard_error": 0.072, "cells": 128, "mean_from_the_stack_with_no_layer": 0.171}, "r2SCAN": {"vacuum_step_hafnia_less_silica_eV": -1.998, "slab_gap_eV": 3.837, "highest_filled_state_shares": {"Si": 0.01, "O": 0.96, "Hf": 0.0, "Zr": 0.03, "Gd": 0.01}, "lowest_empty_state_shares": {"Si": 0.0, "O": 0.12, "Hf": 0.28, "Zr": 0.59, "Gd": 0.0}, "threshold_shift_V": -0.084, "largest_force_left_eV_per_angstrom": 0.092, "dopants": {"Gd": {"effective_coordination_number": 5.29, "oxygen_bond_angstrom": 2.272, "share_of_its_oxygens_on_Si": 0.7, "share_of_its_oxygens_on_Hf": 0.1}, "Zr": {"effective_coordination_number": 5.07, "oxygen_bond_angstrom": 2.078, "share_of_its_oxygens_on_Si": 0.36, "share_of_its_oxygens_on_Hf": 0.52}}, "Si_O_Si_bridges": 41, "oxygens_on_one_Si": 14, "O_O_bonds": 0}, "structure_from_the_learned_potentials": {"cell_angstrom": [10.5, 10.5, 29.0], "elements": "Si Si Si O O Si O Si O O O O O Si O Si O Si O O O Si O O Si O O O O O Si Si Si O Si Si O Si O O O O Si O Si O O O O O Si Si O O O Si Si O O O Si O O Si O O O O O O O O Hf O O O Hf O O O O O O O O O O O Hf Hf O O O O Hf O Hf Hf Hf Hf Hf O O O O Hf O Hf O Hf Hf O O O O Hf O O Hf O Hf Hf Hf O O Hf Hf O Hf Hf O O O O Hf O O O O O O O O O O Zr O O O O Zr O O O Gd O Zr O O O Zr Gd O O O Zr Zr", "tags": "10000010011110101010001000001111110011000001101000111111111011110110100012221221221222211111122111212121121212221121112221122111221221211122122111111111111111111111111", "positions_angstrom": [[4.736, 6.578, 11.767], [4.351, 6.326, 8.757], [2.448, 8.462, 7.909], [2.838, 4.144, 6.068], [7.627, 9.33, 5.211], [5.653, 1.527, 7.658], [5.034, 0.84, 8.986], [7.677, 0.293, 5.905], [6.146, 0.677, 6.339], [8.672, 2.152, 12.421], [10.48, 6.388, 14.45], [3.988, 6.378, 10.337], [4.041, 7.815, 12.591], [7.079, 5.138, 6.011], [7.732, 10.051, 11.058], [1.261, 4.443, 6.318], [2.005, 3.908, 10.258], [0.442, 7.311, 6.259], [3.921, 9.695, 10.78], [1.574, 8.473, 6.525], [0.241, 3.421, 5.517], [9.214, 2.897, 5.834], [7.293, 4.688, 11.729], [8.537, 1.519, 5.174], [8.112, 7.9, 5.841], [5.745, 7.101, 8.599], [7.882, 7.853, 7.462], [10.353, 6.924, 7.71], [9.911, 3.796, 10.34], [7.962, 5.479, 14.765], [0.111, 7.524, 9.223], [9.302, 10.086, 10.538], [7.616, 6.253, 11.406], [0.431, 6.118, 10.001], [7.291, 6.694, 8.451], [4.309, 4.074, 6.747], [5.277, 10.351, 12.886], [9.217, 5.727, 13.716], [3.362, 9.729, 8.257], [4.557, 2.524, 7.059], [8.149, 4.062, 5.449], [8.451, 0.153, 7.323], [8.473, 1.536, 8.191], [9.564, 8.644, 9.765], [3.654, 0.19, 9.537], [7.405, 5.312, 7.603], [1.481, 8.377, 9.194], [3.285, 7.091, 7.823], [7.002, 2.208, 8.261], [9.685, 7.836, 5.406], [3.976, 9.454, 12.382], [1.405, 9.085, 16.42], [8.045, 6.45, 9.852], [5.967, 2.517, 11.349], [10.258, 10.007, 18.397], [6.001, 3.848, 12.297], [2.271, 2.528, 11.086], [9.199, 0.962, 9.56], [10.292, 10.253, 11.782], [4.376, 4.826, 8.182], [9.847, 3.179, 11.861], [6.264, 7.106, 11.6], [3.39, 2.507, 12.199], [0.683, 4.564, 9.559], [0.984, 4.418, 7.938], [2.551, 1.313, 9.988], [2.832, 10.225, 13.221], [9.368, 2.627, 7.431], [8.757, 6.682, 12.463], [7.318, 6.586, 5.276], [1.026, 5.926, 5.681], [5.529, 4.662, 5.821], [1.275, 9.871, 19.722], [3.851, 6.38, 22.003], [6.338, 1.133, 23.762], [3.851, 9.879, 22.005], [6.565, 3.057, 19.691], [6.38, 6.38, 21.805], [1.133, 6.376, 21.826], [5.31, 4.724, 20.119], [6.337, 4.631, 23.76], [3.539, 1.126, 23.823], [5.22, 1.124, 20.037], [8.778, 8.127, 23.826], [1.093, 4.626, 23.782], [6.338, 8.136, 23.755], [9.108, 2.873, 22.011], [10.493, 8.204, 16.708], [6.566, 9.845, 19.682], [3.934, 8.116, 18.515], [5.178, 8.177, 20.182], [2.509, 8.115, 19.968], [6.229, 3.075, 13.759], [6.38, 9.887, 21.801], [2.39, 6.377, 23.406], [9.747, 4.311, 13.053], [1.566, 6.219, 19.759], [9.334, 4.597, 18.416], [10.225, 1.124, 22.306], [8.991, 1.142, 18.305], [7.631, 9.878, 23.39], [2.547, 4.414, 19.555], [1.135, 9.878, 21.825], [5.158, 9.818, 18.13], [0.048, 4.501, 20.1], [2.39, 2.875, 23.405], [10.174, 4.522, 16.492], [10.222, 4.624, 22.308], [7.756, 8.118, 19.842], [7.631, 6.377, 23.393], [2.39, 9.877, 23.406], [9.107, 9.876, 22.009], [5.538, 6.882, 18.045], [5.15, 2.945, 18.204], [6.382, 2.876, 21.803], [1.409, 2.704, 19.671], [2.68, 2.611, 17.621], [2.274, 4.7, 16.202], [7.63, 2.874, 23.392], [3.538, 8.127, 23.822], [4.969, 4.629, 22.286], [3.761, 4.526, 17.636], [6.607, 6.392, 19.707], [1.135, 2.871, 21.824], [3.853, 2.878, 22.007], [9.323, 8.144, 18.448], [4.152, 1.207, 18.19], [8.004, 1.336, 16.462], [4.968, 8.131, 22.284], [4.97, 1.129, 22.286], [7.797, 9.75, 17.882], [1.094, 8.128, 23.783], [8.777, 4.624, 23.824], [2.924, 6.392, 18.132], [10.224, 8.127, 22.308], [7.83, 4.807, 19.898], [2.578, 0.987, 19.604], [7.706, 1.076, 19.806], [1.094, 1.129, 23.783], [8.78, 1.124, 23.824], [0.094, 2.57, 18.082], [9.108, 6.376, 22.014], [3.537, 4.628, 23.821], [4.951, 0.879, 16.143], [4.858, 5.059, 12.423], [6.9, 0.905, 12.143], [1.014, 10.366, 15.599], [2.208, 2.167, 14.737], [5.195, 5.041, 16.312], [0.801, 2.362, 11.947], [8.166, 2.382, 14.698], [2.343, 9.486, 17.79], [7.384, 0.585, 14.206], [10.469, 8.127, 20.138], [0.818, 0.585, 13.54], [10.083, 2.155, 14.879], [1.096, 2.954, 16.145], [0.031, 1.154, 20.225], [6.483, 8.281, 15.7], [2.254, 7.833, 15.814], [6.63, 10.241, 16.111], [4.107, 1.628, 14.027], [8.106, 6.336, 17.774], [8.044, 3.052, 18.249], [0.175, 6.333, 18.299], [6.669, 6.354, 16.204], [0.91, 6.299, 16.174]]}, "structure_after_r2SCAN": {"cell_angstrom": [10.5, 10.5, 29.0], "elements": "Si Si Si O O Si O Si O O O O O Si O Si O Si O O O Si O O Si O O O O O Si Si Si O Si Si O Si O O O O Si O Si O O O O O Si Si O O O Si Si O O O Si O O Si O O O O O O O O Hf O O O Hf O O O O O O O O O O O Hf Hf O O O O Hf O Hf Hf Hf Hf Hf O O O O Hf O Hf O Hf Hf O O O O Hf O O Hf O Hf Hf Hf O O Hf Hf O Hf Hf O O O O Hf O O O O O O O O O O Zr O O O O Zr O O O Gd O Zr O O O Zr Gd O O O Zr Zr", "tags": "10000010011110101010001000001111110011000001101000111111111011110110100012221221221222211111122111212121121212221121112221122111221221211122122111111111111111111111111", "positions_angstrom": [[4.749, 6.56, 11.746], [4.351, 6.326, 8.757], [2.448, 8.462, 7.909], [2.838, 4.144, 6.068], [7.627, 9.33, 5.211], [5.653, 1.527, 7.658], [5.057, 0.832, 8.992], [7.677, 0.293, 5.905], [6.146, 0.677, 6.339], [8.688, 2.164, 12.305], [10.659, 6.399, 14.224], [3.985, 6.367, 10.331], [4.051, 7.791, 12.566], [7.079, 5.138, 6.011], [7.67, 9.959, 10.888], [1.261, 4.443, 6.318], [2.007, 3.942, 10.216], [0.442, 7.311, 6.259], [3.908, 9.68, 10.735], [1.574, 8.473, 6.525], [0.241, 3.421, 5.517], [9.214, 2.897, 5.834], [7.327, 4.689, 11.656], [8.537, 1.519, 5.174], [8.112, 7.9, 5.841], [5.745, 7.101, 8.599], [7.882, 7.853, 7.462], [10.353, 6.924, 7.71], [9.9, 3.767, 10.211], [8.15, 5.354, 14.618], [0.122, 7.511, 9.214], [9.258, 10.042, 10.455], [7.639, 6.262, 11.369], [0.423, 6.118, 10.011], [7.291, 6.694, 8.451], [4.309, 4.074, 6.747], [5.326, 10.303, 12.786], [9.377, 5.696, 13.563], [3.362, 9.729, 8.257], [4.557, 2.524, 7.059], [8.149, 4.062, 5.449], [8.451, 0.153, 7.323], [8.473, 1.536, 8.191], [9.56, 8.633, 9.683], [3.664, 0.19, 9.507], [7.405, 5.312, 7.603], [1.495, 8.36, 9.203], [3.285, 7.091, 7.823], [7.002, 2.208, 8.261], [9.685, 7.836, 5.406], [4.003, 9.418, 12.326], [1.602, 9.117, 16.17], [8.071, 6.463, 9.829], [5.991, 2.509, 11.293], [10.43, 10.003, 18.123], [6.043, 3.852, 12.224], [2.283, 2.529, 10.958], [9.194, 0.967, 9.558], [10.193, 10.186, 11.734], [4.376, 4.826, 8.182], [9.879, 3.145, 11.719], [6.278, 7.094, 11.59], [3.444, 2.515, 12.016], [0.678, 4.581, 9.525], [0.984, 4.418, 7.938], [2.532, 1.306, 9.875], [2.866, 10.204, 13.152], [9.368, 2.627, 7.431], [8.805, 6.686, 12.392], [7.318, 6.586, 5.276], [1.026, 5.926, 5.681], [5.529, 4.662, 5.821], [1.473, 9.868, 19.406], [4.077, 6.364, 21.651], [6.565, 1.118, 23.41], [4.078, 9.864, 21.653], [6.784, 3.05, 19.345], [6.607, 6.364, 21.454], [1.36, 6.36, 21.475], [5.519, 4.726, 19.761], [6.564, 4.615, 23.408], [3.765, 1.11, 23.471], [5.426, 1.078, 19.72], [9.004, 8.112, 23.474], [1.319, 4.611, 23.431], [6.565, 8.12, 23.404], [9.334, 2.857, 21.659], [10.72, 8.199, 16.449], [6.78, 9.816, 19.35], [4.137, 8.106, 18.21], [5.392, 8.162, 19.854], [2.725, 8.106, 19.656], [6.297, 3.117, 13.691], [6.606, 9.871, 21.45], [2.616, 6.361, 23.054], [9.887, 4.304, 12.87], [1.784, 6.226, 19.433], [9.54, 4.609, 18.117], [10.452, 1.109, 21.954], [9.17, 1.126, 17.947], [7.857, 9.862, 23.038], [2.734, 4.4, 19.234], [1.361, 9.862, 21.473], [5.366, 9.797, 17.817], [0.256, 4.492, 19.784], [2.616, 2.86, 23.054], [10.375, 4.565, 16.225], [10.449, 4.609, 21.956], [7.975, 8.105, 19.561], [7.857, 6.362, 23.041], [2.616, 9.861, 23.055], [9.334, 9.86, 21.657], [5.768, 6.929, 17.737], [5.338, 2.91, 17.909], [6.609, 2.86, 21.451], [1.605, 2.684, 19.353], [2.865, 2.584, 17.335], [2.479, 4.691, 15.944], [7.857, 2.858, 23.04], [3.764, 8.111, 23.47], [5.196, 4.614, 21.935], [3.938, 4.479, 17.375], [6.835, 6.389, 19.378], [1.362, 2.855, 21.472], [4.08, 2.862, 21.655], [9.513, 8.146, 18.151], [4.329, 1.188, 17.905], [8.028, 1.289, 16.244], [5.195, 8.115, 21.932], [5.197, 1.114, 21.934], [7.996, 9.672, 17.57], [1.32, 8.113, 23.431], [9.003, 4.608, 23.472], [3.156, 6.384, 17.83], [10.45, 8.111, 21.956], [8.031, 4.789, 19.578], [2.767, 0.976, 19.31], [7.894, 1.064, 19.434], [1.321, 1.113, 23.431], [9.007, 1.108, 23.473], [0.264, 2.56, 17.798], [9.334, 6.361, 21.662], [3.763, 4.613, 23.469], [5.034, 0.852, 15.908], [4.892, 5.042, 12.387], [6.933, 0.852, 11.986], [1.127, 10.459, 15.499], [2.238, 2.201, 14.433], [5.376, 5.014, 16.087], [0.813, 2.302, 11.785], [8.203, 2.42, 14.529], [2.56, 9.492, 17.528], [7.454, 0.587, 14.004], [10.695, 8.113, 19.812], [0.823, 0.553, 13.391], [10.119, 2.178, 14.754], [1.23, 2.966, 15.887], [0.251, 1.146, 19.908], [6.642, 8.237, 15.37], [2.472, 7.903, 15.52], [6.716, 10.183, 15.845], [4.182, 1.636, 13.845], [8.306, 6.344, 17.513], [8.257, 3.063, 17.917], [0.391, 6.324, 18.003], [6.832, 6.338, 15.95], [1.163, 6.313, 15.905]]}, "run_times": ["melt and quench of 2 cells with the learned potential PET-MAD, 64 runs (167 atoms): 2,199 to 8,080 s each on 4 vCPUs (AMD EPYC, Intel Xeon).", "r²SCAN relaxation in VASP, 128 runs (167 atoms): 835 to 5,429 s each on 16 vCPUs (AMD EPYC, Intel Xeon).", "HSE06 single point in VASP, 4 runs (167 atoms): 1,705 to 3,071 s each on 16 vCPUs (AMD EPYC, Intel Xeon)."]}